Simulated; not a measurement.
{"formula": "C4H16CoN11O3", "space_group": "C2/c", "property": "orbital make-up of the electronic states", "method": {"name": "r²SCAN+rVV10, with Löwdin's projections of the states", "program": "our DFT code", "known_error": "In our tests on 61 crystals, our DFT code and VASP agreed within 0.05 eV on a centre and 1 point on a share nine times in ten, but another choice of orbitals often changes a share by 10 to 60% of itself, and typically moves a centre by 0.1 eV, or by 0.3 for an early metal's d and 0.7 for a metal's p."}, "notes": ["Our DFT code projects the states on free atoms' orbitals, made orthogonal by Löwdin's method, and our own script averages over energy, so counts and shares are approximate.", "A shell's centre is the mean energy of the middle 80% of its filled states, over all its element's atoms, and its marks are the means around their 10% and 90% points. Its count includes its share of the bonds, so a formally empty shell has one too.", "Energies are from the valence-band top, and states are counted down to −12 eV. A shell may have gaps between its marks, so its centre is a mean and needn't be a level. Weight in a distant band can pull a mark far out, and the centre too.", "The shares of the highest filled and the lowest empty state are means over any states that are degenerate with them. Those within 0.3 eV can differ, since a flatter band nearby can outweigh that state.", "The rest of the states lies in shells that aren't named, such as most elements' outer s, or in no orbital, as between the atoms. Most metals' empty p shells aren't projected on, so their neighbours' counts and shares take in part of that weight.", "The remaining notes are on the crystal's structure and ground state.", "r²SCAN makes azides too stable beside N₂. So an azide can seem stable though the real one would release energy by giving off N₂.", "In a crystal of molecules, the gap in r²SCAN+rVV10 was typically 35 to 45% narrower than by G₀W₀ in our tests."], "caution": "Some of these results are doubtful; see the notes after them.", "values": {"filled_shells": {"Co 3d": {"electrons_per_atom": 7.4, "centre_eV": -1.39, "lower_mark_eV": -4.9, "upper_mark_eV": -0.2}, "C 2p": {"electrons_per_atom": 2.9, "centre_eV": -5.83, "lower_mark_eV": -9.1, "upper_mark_eV": -3.4}, "O 2p": {"electrons_per_atom": 4.5, "centre_eV": -3.8, "lower_mark_eV": -9.0, "upper_mark_eV": -1.1}, "N 2p": {"electrons_per_atom": 3.4, "centre_eV": -5.71, "lower_mark_eV": -8.8, "upper_mark_eV": -1.1}, "H 1s": {"electrons_per_atom": 0.6, "centre_eV": -6.49, "lower_mark_eV": -10.4, "upper_mark_eV": -3.4}}, "shares_within_0.3_eV_of_the_valence_band_top_percent": {"N 2p": 55, "Co 3d": 42, "O 2p": 1, "H 1s": 1, "the rest": 1}, "shares_within_0.3_eV_of_the_conduction_band_bottom_percent": {"Co 3d": 49, "N 2p": 42, "H 1s": 1, "C 2p": 1, "the rest": 8}, "shares_of_the_highest_filled_state_percent": {"N 2p": 58, "Co 3d": 39, "O 2p": 1, "the rest": 1}, "shares_of_the_lowest_empty_state_percent": {"Co 3d": 50, "N 2p": 40, "C 2p": 1, "H 1s": 1, "the rest": 9}}, "structure": {"cell": {"a": 13.459, "b": 9.372, "c": 9.232, "beta": 100.02}, "sites": [["Co", "4e", 0, 0.1986, 0.25], ["C", "8f", 0.1614, 0.1319, 0.1043], ["C", "8f", 0.1847, 0.2778, 0.1714], ["O", "4e", 0, 0.8018, 0.25], ["O", "8f", 0.0538, 0.3986, 0.8528], ["N", "4e", 0, 0.669, 0.25], ["N", "8f", 0.078, 0.1877, 0.4485], ["N", "8f", 0.0869, 0.3428, 0.1857], ["N", "8f", 0.0944, 0.0587, 0.1919], ["N", "8f", 0.1262, 0.2889, 0.4994], ["N", "8f", 0.1742, 0.3832, 0.5533], ["H", "8f", 0.0543, 0.3792, 0.0842], ["H", "8f", 0.0619, 0.0283, 0.6361], ["H", "8f", 0.0954, 0.4307, 0.2527], ["H", "8f", 0.1193, 0.1434, -0.0075], ["H", "8f", 0.1358, 0.0222, 0.2876], ["H", "8f", 0.2241, 0.3445, 0.1029], ["H", "8f", 0.2299, 0.07, 0.1018], ["H", "8f", 0.2304, 0.2685, 0.2806]], "relaxed_in": "r²SCAN+rVV10", "starting_structure": "a measured one from the Crystallography Open Database"}, "ground_state": {"method": "r²SCAN+rVV10", "program": "our DFT code", "energy_above_hull_meV_per_atom": 275, "magnetic_order": "none"}, "notes_on_the_results": {"notes": ["What a shell has below the lowest energy that is counted, as in the 2s bands of N, O and F, is left out, so its count can be short. That limit may run through a band here, so the marks and centres of H 1s may depend on it."]}, "run_times": {"this_property": ["Our DFT code, r²SCAN+rVV10 single point with density of states (70 atoms, 48 k-points, 384-point k-mesh for the density of states): 2.3 min on 16 vCPUs (Intel Xeon)."]}}